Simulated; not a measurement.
{"formula": "LaPtGe", "space_group": "P-6m2", "property": "Bader charges", "method": {"name": "r²SCAN, with Bader's analysis of the density", "program": "our DFT code", "known_error": "In our tests on over 100 crystals, our DFT code's and VASP's mean charges of an element differed by 0.01 e in the median, and by about 0.3 e at most, in perchlorates, where our DFT code's match a calculation with all the electrons."}, "notes": ["Sites are numbered by element in the order of the structure's list, and are given only where an element's atoms differ by 0.05 e or more.", "A Bader charge is not an oxidation state: in a salt it's usually smaller, and in an alloy it also counts how the atoms share the space.", "Our own script averages the atoms' charges, and gives any maximum of the density on a bond between two like atoms of a non-metal or metalloid to those atoms.", "Electrons between the atoms, as in an electride, count as an atom's unless the density has a maximum there.", "The values leave out spin–orbit coupling."], "caution": "The crystal's structure or ground state is in some doubt; see the notes after the results.", "structure": {"cell": {"a": 4.346, "c": 12.635}, "sites": [["La", "1a", 0, 0, 0], ["La", "2g", 0, 0, 0.3336], ["Pt", "1d", "1/3", "2/3", 0.5], ["Pt", "2i", "2/3", "1/3", 0.1719], ["Ge", "1f", "2/3", "1/3", 0.5], ["Ge", "2h", "1/3", "2/3", 0.1597]], "relaxed_in": "r²SCAN", "starting_structure": "a calculated one from the Alexandria database"}, "values": {"mean_charges_e": {"La": 1.66, "Pt": -1.31, "Ge": -0.35}, "charges_of_unlike_sites_e": {"Ge1": -0.39, "Ge2": -0.33}, "mean_basin_volumes_Å3": {"La": 21.5, "Pt": 26.6, "Ge": 20.8}}, "ground_state": {"method": "r²SCAN", "program": "our DFT code", "energy_above_hull_meV_per_atom": 27, "magnetic_order": "none"}, "notes_on_the_results": {"notes": ["The remaining notes are on the crystal's structure and ground state.", "The crystal lies 27 meV per atom above another structure of this formula, one from the Materials Project in space group I4_1md."]}, "run_times": {"this_property": ["Our DFT code, r²SCAN single point with Bader charges (9 atoms, 576 k-points): 63 s on 4 vCPUs (Intel Xeon)."]}}